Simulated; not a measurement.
{"formula": "Li4Pa3NpSe8", "space_group": "R-3m", "property": "magnetic ground state among collinear orders", "method": {"name": "r²SCAN", "program": "dft", "known_error": "On compounds of Ce, Yb and the actinides in our tests, it told rightly whether a magnet has a net moment or is an antiferromagnet in 29 of 41, and gave moments to 30 of 43 that have no magnetic order."}, "notes": ["The moments are spins alone, and a site's is that within a sphere whose radius is about 0.4 of its atom's shortest bond.", "The values with spin–orbit coupling rest on a further run, with no atom moved and the spins started along c. All the others leave it out. A small change in an actinide's spin doesn't show that the coupling matters little.", "Few compounds of Pa have been made, so a missing competing phase is likelier than usual.", "A partly filled 5f shell has several states in r²SCAN, and a calculation can end in one that is up to 0.1 eV per atom above the lowest, with another gap and another ranking of the magnetic orders.", "The moments on protactinium and neptunium are the spins alone, without the orbital moment, which opposes the spin and is usually as large or larger. The real moments on protactinium and neptunium, and their order, may be quite different, or they may vanish.", "r²SCAN puts the filled 5f levels of protactinium and neptunium too high and the empty ones too low, which can close a gap.", "r²SCAN can give a metal moments that are too large, or that the real one lacks, and can choose the wrong order."], "caution": "Some of these results are doubtful; see the notes after them.", "values": {"magnetic_order": "antiferromagnetic", "kind_of_order_is_decided_in_this_method": false, "net_moment_μB_per_formula_unit": 0.0, "site_moments_μB": {"Pa": [1.31, -1.31], "Np": [3.74, -3.74]}, "with_spin_orbit": {"sizes_of_spin_moments_μB": {"Pa": 1.19, "Np": 3.64}}, "without_it_on_the_same_k_points": {"sizes_of_spin_moments_μB": {"Pa": 1.3, "Np": 3.83}}, "list_of_orders_from_another_structure_or_filling": [{"order": "the ground state's order (spins opposed in none of the Pa–Pa pairs at 4.02 Å, none of the Np–Pa pairs at 4.02 Å and all of the Pa–Pa pairs at 7.11 Å)", "energy_meV_per_magnetic_atom": -70}, {"order": "spins opposed in none of the Pa–Pa pairs at 4.02 Å, all of the Np–Pa pairs at 4.02 Å and all of the Pa–Pa pairs at 7.11 Å", "energy_meV_per_magnetic_atom": -36}, {"order": "parallel spins", "energy_meV_per_magnetic_atom": 0}, {"order": "Np opposed to Pa (spins opposed in none of the Pa–Pa pairs at 4.02 Å, all of the Np–Pa pairs at 4.02 Å and none of the Pa–Pa pairs at 7.11 Å)", "energy_meV_per_magnetic_atom": 8.3}]}, "structure": {"cell": {"a": 8.107, "c": 19.998}, "sites": [["Li", "3a", 0, 0, 0], ["Li", "9e", 0.5, 0, 0], ["Pa", "9d", 0.5, 0, 0.5], ["Np", "3b", 0, 0, 0.5], ["Se", "6c", 0, 0, 0.255], ["Se", "18h", 0.1657, 0.8343, 0.0796]], "relaxed_in": "r²SCAN", "starting_structure": "a calculated one from the Alexandria database"}, "ground_state": {"method": "r²SCAN", "program": "dft", "energy_above_hull_meV_per_atom": 33}, "notes_on_the_results": {"notes": ["By their coarse meshes of k-points, the list's energies can be several meV off.", "The magnetic order is undecided, since the lowest states are too close to rank with confidence. One of them has a net moment of 10.0 μB per formula unit, and the values are for another. Spins are parallel out to 7.02 Å, and opposed in all of the Np–Pa pairs at 7.06 Å and in all of the Pa–Pa pairs at 7.06 Å. The spins form alternating (001) layers, 6.7 Å apart.", "This is the lowest state found from ten collinear starts. The list's distances and energies, per Pa or Np atom, are from rougher runs with fewer k-points, on the structure to which parallel spins first relaxed. With the two compared states relaxed and with the full k-points, this state lies 3.9 meV per Pa or Np atom below parallel spins. The list leaves out further states, from +10.5 up.", "Parallel spins gain 70 meV per Pa or Np atom on leaving the crystal's symmetry, under which the electrons share a degenerate level's orbitals equally. That comes from filling some of those orbitals rather than others, together with the distortion, and mostly from the filling if the atoms hardly move. The comparison of the orders allows for it.", "Spin–orbit coupling, which the search of orders leaves out, splits an f shell's levels by itself, so the real crystal may gain nothing by distorting.", "The list is from before parallel spins gained 70 meV per Pa or Np atom, so its differences hold much of that gain, and aren't couplings of the spins.", "Spin–orbit coupling takes the ground state's density of states at the Fermi level from 0.22 to 0.54 per eV per atom. So large a change may come from a sharp peak, and is then unreliable."]}}